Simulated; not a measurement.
{"formula": "Cs2GeCl6", "space_group": "Fm-3m", "property": "dielectric response", "method": {"name": "r²SCAN perturbation theory for the field, and r²SCAN+rVV10 finite displacements for the vibrations, at 0 K", "program": "dft", "known_error": "In our tests against measurements, in r²SCAN, electronic permittivities of main-group and closed-shell compounds were typically 4% too high (65 crystals), and static ones under 20 were 4% off (85, mostly measured at room temperature)."}, "notes": ["The indices and the reflectance, at normal incidence, hold well below the gap and above the vibrations, and the polarisability is by Clausius and Mossotti's relation.", "Tensors have x along a and y in the plane of a and b, and a Born tensor is that of the atom at its site's listed position, with a row for each direction of the field.", "The listed frequencies are harmonic, at Γ and transverse, with each degenerate set given once. Stability away from Γ wasn't calculated.", "The remaining notes are on the crystal's structure and ground state.", "The gap of a halide in r²SCAN+rVV10 is typically 25 to 35% too narrow, by our tests."], "structure": {"cell": {"a": 10.147}, "sites": [["Cs", "8c", 0.25, 0.25, 0.25], ["Ge", "4a", 0, 0, 0], ["Cl", "24e", 0.2281, 0, 0]], "relaxed_in": "r²SCAN+rVV10", "starting_structure": "a measured one from the Crystallography Open Database"}, "values": {"static_permittivity": 4.97, "electronic_permittivity": 2.89, "ionic_permittivity": 2.09, "refractive_index": 1.7, "principal_refractive_indices": [1.699, 1.699, 1.699], "birefringence": 0.0, "reflectance_below_the_gap": 0.067, "electronic_polarisability_Å3_per_formula_unit": 24.1, "static_permittivity_tensor": [[4.97, 0, 0], [0, 4.97, 0], [0, 0, 4.97]], "electronic_permittivity_tensor": [[2.89, 0, 0], [0, 2.89, 0], [0, 0, 2.89]], "born_charges_e": [{"site": "Cs", "mean": 1.32}, {"site": "Ge", "mean": 3.36}, {"site": "Cl", "mean": -1.0, "tensor": [[-1.49, 0, 0], [0, -0.76, 0], [0, 0, -0.76]]}], "infrared_active_frequencies_cm-1": [80, 210, 294], "permittivity_that_each_adds": [1.19, 0.36, 0.54], "other_optical_frequencies_cm-1": [59, 80, 146, 199, 214, 302], "highest_polar_longitudinal_frequency_cm-1": 323}, "measured": ["Measured: refractive index 1.68 (I1_1, at 589 nm)."], "ground_state": {"method": "r²SCAN+rVV10", "program": "dft", "energy_above_hull_meV_per_atom": 0, "magnetic_order": "none"}, "notes_on_the_results": {"notes": ["Of the 2.09 that the ions add to the mean permittivity, 1.19 comes from the vibration at 80 cm⁻¹ (kinetic energy 51% Cs, 32% Cl and 16% Ge), 0.54 from that at 294 cm⁻¹ (59% Cl and 41% Ge) and 0.36 from that at 210 cm⁻¹ (70% Cl and 29% Ge). The polar vibrations' mean frequency, weighted by what each adds and taken over inverse squares, is 102 cm⁻¹.", "The lowest optical vibration's kinetic energy is 98% Cs, and the highest one's 100% Cl.", "The structure's symmetry forbids piezoelectricity."]}, "run_times": {"this_property": ["r²SCAN+rVV10 finite-difference Γ-point phonons with their ground state (9 atoms, 4×4×4 k-mesh): 16 s on 16 vCPUs (AMD EPYC).", "r²SCAN DFPT permittivity and Born charges with their ground state (9 atoms, 4×4×4 k-mesh, further k-points of its own for the field's response): 16 s on 4 vCPUs (AMD EPYC).", "Together these used 5.3 vCPU-minutes."]}}